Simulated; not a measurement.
{"formula": "BaV8O16", "space_group": "P-1", "property": "band gap", "method": {"name": "HSE06, without phonons or spin–orbit coupling", "program": "dft", "known_error": "In our tests on seven magnetic oxides of Ti or V, HSE06's gap was 0.9 to 2.2 eV wider than the measured one."}, "notes": ["Whether the gap is direct is left open, since the calculated cell is nearly 2 copies of a smaller one, whose bands it folds together.", "HSE06 can hold up moments and open a false gap in a compound that is really a metal, as many with one d electron or a mixed valence are.", "The remaining notes are on the crystal's structure and ground state.", "r²SCAN+U can choose the wrong magnetic order, or give one to a crystal that really has none."], "caution": "The crystal's structure or ground state is in some doubt; see the notes after the results.", "values": {"band_gap_eV": 1.3, "gap_type": null, "least_direct_gap_eV": null, "sizes_of_the_largest_moments_within_atomic_spheres_μB": {"V": 1.46}}, "structure": {"cell": {"a": 6.013, "b": 7.064, "c": 7.16, "alpha": 87.21, "beta": 78.24, "gamma": 77.89}, "sites": [["Ba", "1a", 0, 0, 0], ["V", "2i", 0.0842, 0.5023, 0.1793], ["V", "2i", 0.1723, 0.8154, 0.5004], ["V", "2i", 0.3361, 0.1856, 0.4885], ["V", "2i", 0.4204, 0.488, 0.8208], ["O", "2i", 0.0228, 0.2958, 0.6354], ["O", "2i", 0.1454, 0.0408, 0.3585], ["O", "2i", 0.161, 0.6369, 0.7042], ["O", "2i", 0.1613, 0.3538, 0.9615], ["O", "2i", 0.3217, 0.6439, 0.0523], ["O", "2i", 0.3265, 0.3671, 0.301], ["O", "2i", 0.3481, 0.9556, 0.6388], ["O", "2i", 0.4794, 0.7011, 0.3797]], "relaxed_in": "r²SCAN+U (U = 1 eV on V)", "starting_structure": "a calculated one from the Alexandria database"}, "ground_state": {"method": "r²SCAN+U", "program": "dft", "energy_above_hull_meV_per_atom": 5, "band_gap_eV": 0.23, "magnetic_order": "ferromagnetic", "kind_of_order_is_decided_in_this_method": false}, "notes_on_the_results": {"notes": ["The remaining notes are on the crystal's structure and ground state.", "The magnetic order is undecided, since the lowest states are too close to rank with confidence.", "The gap depends on the order: in r²SCAN+U and on the same k-points, another state, with opposed spins and no net moment, has a gap that is 0.25 eV wider."]}, "run_times": {"this_property": ["HSE06 single point with band energies, 3 runs (25 atoms, 36 k-points, spin-polarised): from 2.5 min (bands at 7 k-points) to 3.3 min (bands at 4 k-points) on 16 vCPUs, summing to 8.5 min."]}}